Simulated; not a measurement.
{"formula": "Ta8W", "space_group": "I4/mmm", "property": "orbital make-up of the electronic states", "method": {"name": "r²SCAN, with Löwdin's projections of the states", "program": "our DFT code", "known_error": "In our tests on 61 crystals, our DFT code and VASP agreed within 0.05 eV on a centre and 1 point on a share nine times in ten, but another choice of orbitals often changes a share by 10 to 60% of itself, and typically moves a centre by 0.1 eV, or by 0.3 for an early metal's d and 0.7 for a metal's p."}, "notes": ["Our DFT code projects the states on free atoms' orbitals, made orthogonal by Löwdin's method, and our own script averages over energy, so counts and shares are approximate.", "A shell's centre is the mean energy of the middle 80% of its filled states, over all its element's atoms, and its marks are the means around their 10% and 90% points. Its count includes its share of the bonds, so a formally empty shell has one too.", "Energies are from the Fermi level, and states are counted down to −17 eV. A shell may have gaps between its marks, so its centre is a mean and needn't be a level. Weight in a distant band can pull a mark far out, and the centre too.", "Densities of states are of both spins, and are converged to about 5%, except beside narrow peaks and in dips. Those at the Fermi level are averaged over about 0.1 eV, so beside a steep edge they take in its tail.", "The rest of the states lies in shells that aren't named, such as most elements' outer s, or in no orbital, as between the atoms. Most metals' empty p shells aren't projected on, so their neighbours' counts and shares take in part of that weight.", "These states are calculated without spin–orbit coupling, which would split Ta 5d and W 5d."], "values": {"filled_shells": {"Ta 5d": {"electrons_per_atom": 4.0, "centre_eV": -1.78, "lower_mark_eV": -3.9, "upper_mark_eV": -0.3}, "W 5d": {"electrons_per_atom": 5.0, "centre_eV": -1.98, "lower_mark_eV": -3.9, "upper_mark_eV": -0.5}}, "states_at_the_fermi_level_per_eV_per_atom": 1.09, "mean_states_per_eV_per_atom_in_ranges_from_the_fermi_level": {"−1.5 to 0 eV": 1.42, "−0.3 to 0 eV": 1.38, "0 to 0.3 eV": 0.93, "0 to 1.5 eV": 0.54}, "shares_at_the_fermi_level_percent": {"Ta 5d": 77, "W 5d": 8, "the rest": 16}, "states_at_the_fermi_level_per_eV_per_atom_of_its_element": {"Ta 5d": 0.94, "W 5d": 0.74}}, "structure": {"cell": {"a": 9.883, "c": 3.275}, "sites": [["Ta", "8h", 0.3371, 0.3371, 0], ["Ta", "8i", 0.3345, 0, 0], ["W", "2a", 0, 0, 0]], "relaxed_in": "r²SCAN", "starting_structure": "a calculated one from the Alexandria database"}, "ground_state": {"method": "r²SCAN", "program": "our DFT code", "energy_above_hull_meV_per_atom": 12, "magnetic_order": "none"}, "notes_on_the_results": {"notes": ["Within 1.5 eV of the Fermi level the density of states, per eV and atom and averaged over about 0.1 eV, is highest (1.70) at the lower end of that range. Within 1.5 eV of the Fermi level it is lowest (0.25) at +1.15 eV."]}, "run_times": {"this_property": ["Our DFT code, r²SCAN single point with density of states (9 atoms, 11×11×11 k-mesh, 21×21×21 k-mesh for the density of states): 46 s on 16 vCPUs (AMD EPYC)."]}}